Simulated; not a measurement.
{"formula": "YPdZn", "space_group": "Cmcm", "property": "optical response and colour of a metal", "method": {"name": "r²SCAN", "program": "dft", "known_error": "In our tests on 21 metals, its reflectance near 633 nm missed the measured one by 4 percentage points in the median, but by 19 to 28 in copper, TiN and AuAl₂, and in an earlier test by 38 in VN."}, "notes": ["The spectrum is that of independent particles, without local fields or spin–orbit coupling. The free electrons' damping isn't calculated, but taken as 0.1 eV. The transitions between bands are smeared by 0.1 eV, and their lifetimes, which would smooth peaks and dips, are left out.", "A reflectance is a flat surface's at normal incidence, and the colour is that of its mirror reflection in daylight. They and ε are means over polarisations. The film is free-standing and has that mean ε, and the sunlight is AM1.5G. The sphere is far smaller than the wavelength, and a value for a range is a mean over photon energy. The dip is the lowest clear local minimum from 390 to 750 nm, and its place is only rough.", "The lowest plasmon is taken as the first energy at which ε₁ rises through zero with an ε₂ under 2, or under 5 if that zero is sharp. The strongest peak of energy loss can lie far higher. Over 8 eV ε₁ often grazes zero, so the plasmon can be many eV wide, and another zero could have counted. Its energy hasn't been tested against measurement."], "caution": "The crystal's structure or ground state is in some doubt; see the notes after the results.", "structure": {"cell": {"a": 4.334, "b": 9.831, "c": 5.464}, "sites": [["Y", "4c", 0, 0.294, 0.25], ["Pd", "4c", 0, 0.5875, 0.25], ["Zn", "4a", 0, 0, 0]], "relaxed_in": "r²SCAN", "starting_structure": "a guess, made by putting other elements into another crystal's structure, and relaxing or resizing it with learned potentials"}, "values": {"unscreened_plasma_energy_of_free_electrons_eV": 4.81, "least_unscreened_plasma_energy_over_polarisations_eV": 4.08, "polarisation_of_plasmon_and_onset": "along a", "lowest_plasmon_eV": 11.43, "interband_onset_eV": null, "reflectance_percent": {"450 nm": 42, "550 nm": 59, "633 nm": 66, "650 nm": 66}, "permittivity_at_633_nm": {"ε1": -9.1, "ε2": 12}, "dip_in_reflectance": {"wavelength_nm": 410, "reflectance_percent": 32}, "interband_ε2": {"0.5 eV": 49, "0.75 eV": 38, "1 eV": 39, "1.25 eV": 26, "1.5 eV": 19, "2 eV": 11, "3 eV": 6.3, "5 eV": 6.8}, "plasmonic_quality_−ε1/ε2_at_633_nm": 0.73, "colour_CIELAB": {"L*": 81, "a*": -1, "b*": 17, "C*": 17}, "sunlight_absorbed_by_an_opaque_piece_percent": 36, "daylight_through_a_10_nm_film_percent": 38, "width_of_hyperbolic_range_eV": 0.0, "absorption_of_a_small_sphere_in_water_um2_per_um3": {"400 to 700 nm": 29, "700 to 1350 nm": 4.8}, "mean_interband_ε2_from_800_to_2500_nm": 33}, "ground_state": {"method": "r²SCAN", "program": "dft", "energy_above_hull_meV_per_atom": 20, "magnetic_order": "none"}, "notes_on_the_results": {"notes": ["The free electrons' plasma energy is 4.81 eV (5.8 along a, 4.1 along b and 4.3 along c). The plasmon is given for light polarised along a, where the crystal conducts best. That polarisation's ε₁ first rises through zero at 2.78 eV, but with an ε₂ of 4.7 that is too damped to count as a plasmon. With such a loss a zero counts only if its width is under a fifth of its energy, and this one's width is 1.51 eV. The lowest zero that is sharp, or has little loss, is the plasmon at 11.43 eV.", "Up to 8 eV, the mean ε₂ of the transitions between bands has a local peak of 8.9 at 3.8 eV. For light polarised along a, the ε₂ of the transitions between bands is already over 1 at 0.3 eV, the lowest energy that is looked at, so no onset is given. A clear window, in which it stays under 1 just above the plasmon, is looked for only where the plasmon lies under 5 eV.", "At 633 nm, by axis, ε is −10 + 7.0i along a, −5.6 + 14i along b and −12 + 16i along c. Depending on the polarisation, it reflects 73% along a, 57% along b and 67% along c, a contrast of 15 points by the unrounded values.", "Between 0.5 and 5 eV, a small sphere of it in water absorbs with its most prominent peak at 2.78 eV, where its cross-section for each volume is 42 μm² per μm³ and ε is −2.1 + 5.7i for the polarisation that absorbs most. By 5 eV that cross-section has risen further, to 71. The sphere's plasmon needs ε₁ near −3.5 and a small ε₂.", "From 2.79 eV to 4.29 eV, ε₁ is negative for one polarisation and positive for another, and that is the widest of several such stretches. But to count as hyperbolic it has to be larger in size than ε₂ in both, and no such range is 0.05 eV wide. Within that stretch it comes nearest at 3.96 eV, where ε is 2.7 + 9.6i along a, −0.19 + 8.1i along b and −1.4 + 7.2i along c.", "The remaining notes are on the crystal's structure and ground state.", "The crystal lies 20 meV per atom above another structure of this formula, one from the Materials Project in space group Pnma."]}, "run_times": {"this_property": ["r²SCAN single point with independent-particle optics (6 atoms, 480 k-points, 240-point k-mesh for the optics, 97 bands, k·p interpolation between the k-points): 1.8 min on 4 vCPUs (Intel Xeon)."]}}